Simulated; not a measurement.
{"formula": "SrPt2Sb2", "space_group": "C2/m", "property": "Bader charges", "method": {"name": "r²SCAN, with Bader's analysis of the density", "program": "our DFT code", "known_error": "In our tests on over 100 crystals, our DFT code's and VASP's mean charges of an element differed by 0.01 e in the median, and by about 0.3 e at most, in perchlorates, where our DFT code's match a calculation with all the electrons."}, "notes": ["A Bader charge is not an oxidation state: in a salt it's usually smaller, and in an alloy it also counts how the atoms share the space.", "Our own script averages the atoms' charges, and gives any maximum of the density on a bond between two like atoms of a non-metal or metalloid to those atoms.", "Electrons between the atoms, as in an electride, count as an atom's unless the density has a maximum there.", "The values leave out spin–orbit coupling."], "caution": "The crystal's structure or ground state is in some doubt; see the notes after the results.", "values": {"mean_charges_e": {"Sr": 1.46, "Pt": -0.94, "Sb": 0.21}, "mean_basin_volumes_Å3": {"Sr": 19.7, "Pt": 25.1, "Sb": 25.2}}, "structure": {"cell": {"a": 6.394, "b": 6.989, "c": 6.137, "beta": 118.74}, "sites": [["Sr", "2a", 0, 0, 0], ["Pt", "4h", 0, 0.2053, 0.5], ["Sb", "4i", 0.3997, 0, 0.7179]], "relaxed_in": "r²SCAN", "starting_structure": "a calculated one from the Alexandria database"}, "ground_state": {"method": "r²SCAN", "program": "our DFT code", "energy_above_hull_meV_per_atom": 54, "magnetic_order": "none"}, "notes_on_the_results": {"notes": ["The remaining notes are on the crystal's structure and ground state.", "Another structure of this formula, one built by analogy with a form of SrPd₂Sb₂, in space group P4/nmm, lies 52 meV per atom below the crystal."]}, "run_times": {"this_property": ["Our DFT code, r²SCAN single point with Bader charges (5 atoms, 768 k-points): 55 s on 4 vCPUs (Intel Xeon)."]}}